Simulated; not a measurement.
{"formula": "AgAl3As2Te2", "space_group": "P-4m2", "property": "point defect", "of": {"defect": "F on Te's site"}, "method": {"name": "r²SCAN+rVV10 supercell at one k-point, searched from several starting structures in PBEsol, corrected for its size, and set against HSE06's band edges", "program": "VASP 6.6.1, with our DFT code for the band edges and the permittivity, and pydefect 0.10.1 for the correction"}, "notes": ["Charges from +1 to −1 were calculated, in a supercell of 64 atoms whose images lie 11.7 Å apart. There, at one mean-value k-point, away from Γ, VASP relaxed twelve defect structures with PBEsol, and then, with r²SCAN+rVV10, the best at each charge that the defect held. A relaxation stops, often at its first step in the second functional, once it is predicted to gain under 4 meV more in the first or 8 meV in the second, and that gain is counted. One that runs out of steps may have up to 50 meV left. The size correction (after Kumagai and Oba) uses a static permittivity of 9.8.", "F₂ is taken as no richer than at 1000 K and 1 bar, and all else is at 0 K.", "Only the nearest neighbours are listed, so longer bonds may be left out.", "The remaining notes are on the crystal's structure and ground state.", "r²SCAN+rVV10 puts Cu's and Ag's filled d levels too high, so such a compound's gap is typically 0.6 to 1.1 eV too narrow, and can close."], "caution": "Some of these results are doubtful; see the notes after them.", "values": {"host_band_gap_eV": 1.53, "stable_charges": [1, -1], "transition_levels": [{"charges": "+1/-1", "above_valence_band_eV": 0.48, "below_conduction_band_eV": 1.06}], "formation_energy_with_fermi_level_at_valence_band_top_eV": {"+1": 1.31, "-1": 2.26}, "formation_energy_with_fermi_level_in_mid_gap_eV": 1.49, "growth_for_these_energies": {"favours_the_defect": "most", "chemical_potentials_from_elements_at_0_K_eV": {"F": -5.05, "Te": -0.55}, "in_equilibrium_with": ["the phases into which the crystal would decompose, in its place", "elemental Ag", "solid AgAlTe₂ from the Materials Project", "solid AlF₃ from the Materials Project", "solid Al₂Te₃ from the Materials Project"]}}, "structure": {"cell": {"a": 4.123, "c": 12.369}, "sites": [["Ag", "1a", 0, 0, 0], ["Al", "1d", 0, 0, 0.5], ["Al", "2f", 0.5, 0.5, 0.2775], ["As", "2g", 0, 0.5, 0.3886], ["Te", "2g", 0, 0.5, 0.8522]], "relaxed_in": "r²SCAN+rVV10", "starting_structure": "a calculated one, made by putting other elements into a structure from the Materials Project or the Crystallography Open Database and relaxing it with the learned potential PET-OMat"}, "ground_state": {"method": "r²SCAN+rVV10", "program": "our DFT code", "energy_above_hull_meV_per_atom": 32, "magnetic_order": "none"}, "notes_on_the_results": {"notes": ["Aligned by the mean electrostatic potential, HSE06's valence-band top lies 0.30 eV below r²SCAN+rVV10's, and its conduction-band bottom 0.13 eV above r²SCAN+rVV10's, whose gap is 1.10 eV with the supercell's settings. These values leave out spin–orbit coupling, which narrows the ground state's gap by 0.03 eV. Unless it is said below, a deep level stays put while those edges move, so its depth changes by that edge's shift.", "The level (+1/−1) takes more than one electron at once (negative U), and there the charge 0 lies 0.38 eV higher by a hydrogen-like estimate.", "At a charge of +1, it has 2 Al at 1.87 Å, where Te had 2 Al at 2.61 Å and 2 Ag at 2.76 Å (of which 2 Ag are now 4.81 to 5.03 Å away), and lies 1.2 Å off the site, and 2 Ag atoms have moved 1.2 to 1.4 Å away from the defect's site. At a charge of −1, it has 2 Al at 1.77 to 1.94 Å, where Te had 2 Al at 2.61 Å and 2 Ag at 2.76 Å (of which 2 Ag are now 3.24 Å away), and lies 1.6 Å off the site, and 2 Ag atoms have moved 1.5 Å off their sites.", "These energies put the crystal 32 meV per atom above its competing phases of other formulas, so it is taken as level with them, which narrows the chemical potentials' range or fixes them."], "on_the_method": {"known_error": "Twenty donors' levels were 0.15 eV from measured ones on average, but the seven deeper than 0.1 eV were 0.4 off and the worst 1.4; formation energies were 0.5 eV off for Schottky and Frenkel pairs, nearly all in halides, and a like calculation of neutral oxygen vacancies was 0.8 eV off."}}, "run_times": {"this_property": ["Our DFT code, r²SCAN single point, 2 runs (8 atoms): 10 s (50 k-points) and 10 s (243 k-points) on 4 vCPUs.", "Our DFT code, r²SCAN single point with band energies, 2 runs (8 atoms, 50 k-points): 9 s (bands at 10 k-points) and 12 s (bands at 42 k-points) on 4 vCPUs (AMD EPYC).", "Our DFT code, HSE06 single point with band energies (8 atoms, 147 k-points, bands at 3 k-points): 1.8 min on 16 vCPUs (AMD EPYC).", "Our DFT code, r²SCAN single point with band energies (8 atoms, 147 k-points, bands at 4 k-points): 8 s on 4 vCPUs (AMD EPYC).", "Our DFT code, r²SCAN DFPT Γ-point phonons, permittivity and Born charges with their ground state (8 atoms, 128 k-points, 432-point k-mesh for the density and further k-points of its own for the field's response): 54 s on 16 vCPUs (AMD EPYC).", "pydefect, finite-size charge corrections, 11 runs: 2 to 3 s each on 4 vCPUs (AMD EPYC), summing to 26 s.", "Its runs, timed or not, include those on the perfect crystal, and any on an element, but not those behind its hull of competing phases."]}}